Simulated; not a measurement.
{"formula": "BaSc2Si3O10", "space_group": "P2_1/m", "property": "point defect", "of": {"defect": "V on Sc's site"}, "method": {"name": "r²SCAN supercell at one k-point, searched from several starting structures in PBEsol, relaxed in VASP, given its energies by single points in our DFT code, corrected for its size, and set against HSE06's band edges", "program": "VASP 6.6.1 for the supercells' structures, with our DFT code for their energies, our DFT code for the band edges and the permittivity, and pydefect 0.10.1 for the correction", "known_error": "Twenty-nine levels of Ti to Cu, nearly all in tetrahedral semiconductors, were 0.2 eV from measured ones on average, but both in gaps of over 3.5 eV were 0.8 too high; formation energies were 0.5 eV off for Schottky and Frenkel pairs, nearly all in halides, and a like calculation of neutral oxygen vacancies was 0.8 eV off. All those tests but the oxygen vacancies' had VASP's energies for the supercells, and not our DFT code's. The cells weren't relaxed again in our DFT code, which would usually change the energies only slightly. A capture's relaxation and emission peak are more sensitive to that."}, "notes": ["Charges from +2 to −2 were calculated, in a supercell of 96 atoms whose images lie 9.6 Å apart. There, at one mean-value k-point, away from Γ, VASP relaxed 28 defect structures with PBEsol, and then, with r²SCAN, the best at each charge that the defect held. A relaxation stops, often at its first step in the second functional, once it is predicted to gain under 4 meV more in the first or 8 meV in the second, and that gain is counted. One that runs out of steps may have up to 50 meV left. The size correction (after Kumagai and Oba) uses a static permittivity of 9.6 to 10.5 by axis.", "The remaining notes are on the crystal's structure and ground state.", "The gap in r²SCAN is typically 20 to 30% too narrow, by our tests."], "caution": "Some of these results are doubtful; see the notes after them.", "structure": {"cell": {"a": 5.281, "b": 11.948, "c": 6.602, "beta": 107.19}, "sites": [["Ba", "2e", 0.2396, 0.25, 0.4758], ["Sc", "4f", 0.1518, 0.6018, 0.1777], ["Si", "2e", 0.427, 0.25, 0.0121], ["Si", "4f", 0.3028, 0.5537, 0.7104], ["O", "2e", 0.1238, 0.25, 0.8614], ["O", "2e", 0.6539, 0.25, 0.8928], ["O", "4f", 0.102, 0.5424, 0.8577], ["O", "4f", 0.1482, 0.6116, 0.4865], ["O", "4f", 0.4566, 0.0608, 0.6989], ["O", "4f", 0.4587, 0.1424, 0.1686]], "relaxed_in": "r²SCAN", "starting_structure": "a measured one from the Crystallography Open Database"}, "values": {"host_band_gap_eV": 6.84, "stable_charges": [2, 1, 0, -1], "further_charges_may_be_stable": true, "transition_levels": [{"charges": "+2/+1", "above_valence_band_eV": 1.43, "below_conduction_band_eV": 5.41}, {"charges": "+1/0", "above_valence_band_eV": 2.51, "below_conduction_band_eV": 4.33}, {"charges": "0/-1", "above_valence_band_eV": 4.47, "below_conduction_band_eV": 2.36}], "formation_energy_with_fermi_level_at_valence_band_top_eV": {"+2": -3.48, "+1": -2.06, "0": 0.45, "-1": 4.93}, "formation_energy_with_fermi_level_in_mid_gap_eV": 0.45, "growth_for_these_energies": {"favours_the_defect": "most", "chemical_potentials_from_elements_at_0_K_eV": {"V": null, "Sc": null}, "in_equilibrium_with": null}, "unpaired_electrons": {"+2": 0, "+1": 1, "0": 2, "-1": 3}, "capture_of_a_carrier": {"charge_before": 1, "captures": "electron", "zero_phonon_line_eV": 4.33, "relaxation_energy_eV": 1.05, "mean_phonon_energy_meV": 91, "huang_rhys_factor": 11.6, "classical_barrier_to_nonradiative_capture_eV": 2.55, "emission_peak_if_radiative_eV": 3.28, "emission_width_at_300_K_eV": 0.75}}, "ground_state": {"method": "r²SCAN", "program": "our DFT code", "energy_above_hull_meV_per_atom": 0, "magnetic_order": "none"}, "notes_on_the_results": {"notes": ["Aligned by the mean electrostatic potential, HSE06's valence-band top lies 0.78 eV below r²SCAN's, and its conduction-band bottom 0.59 eV above r²SCAN's, whose gap is 5.46 eV with the supercell's settings. Unless it is said below, a deep level stays put while those edges move, so its depth changes by that edge's shift.", "The formation energies and levels are from single points in our DFT code with r²SCAN, at the same k-point, on the structures that VASP relaxed: the perfect cell's and the defect's at charges of +2, +1, 0, −1 and −2. The elements' energies are our DFT code's too, as the chemical potentials are. The structures, the spins, the orbitals that decide which states count and the relaxation that follows a capture are VASP's. So are r²SCAN's own gap and band edges above, and the energy by which the perfect crystal traps a carrier, which therefore compares only roughly with the energies here.", "At a charge of +2, it has 6 O at 1.79 to 2.05 Å, where Sc had 6 O at 2.05 to 2.26 Å. At a charge of +1, with one unpaired electron and 91% of the atoms' spin on one V, it has 6 O at 1.84 to 2.19 Å, where Sc had 6 O at 2.05 to 2.26 Å. At a charge of 0, with two unpaired electrons and 98% of the atoms' spin on one V, it has 6 O at 1.97 to 2.22 Å, where Sc had 6 O at 2.05 to 2.26 Å. At a charge of −1, with three unpaired electrons and 98% of the atoms' spin on one V, it has 6 O at 2.11 to 2.30 Å, where Sc had 6 O at 2.05 to 2.26 Å. At a charge of −2, with four unpaired electrons and 77% of the atoms' spin on one V, it has 6 O at 2.09 to 2.31 Å, where Sc had 6 O at 2.05 to 2.26 Å.", "At a charge of +1 the defect can capture an electron from the conduction-band bottom, which frees 4.33 eV. The atoms then move, by 2.3 amu^½ Å in mass-weighted distance, and give 1.05 eV to phonons, so the emission peaks at 3.28 eV. Of that relaxation, 0.37 eV is the correction for the cell's size, mostly for the ions' polarisation beyond it. The motion and its forces are only those within the cell. By the forces that set off that motion, the phonons' mean energy is 91 meV, and so the Huang–Rhys factor is 12. That makes the band 0.73 eV wide at half its height in the cold, and 0.75 eV at 300 K. The two states' parabolas cross 2.6 eV up, which is the classical barrier to capture without light. Any error in HSE06's gap passes into these energies. Stiff modes rule the phonons' mean energy, so the Huang–Rhys factor is a lower bound. This isn't the light of a transition within V's own d or f shells, which wasn't calculated. The electron is taken from its band's edge, though by this method it first traps itself in this crystal, by 0.98 eV, which would lower the zero-phonon line by as much. In our tests in GaN, this method's emission peaks were 0.15 to 0.9 eV too low.", "At a charge of −2 at least one starting structure didn't settle, or rearranged the whole cell, and is left out. Where V has a partly filled d or f shell, its levels are less sure, since r²SCAN misplaces such a shell.", "At a charge of −2, but for the move of the conduction-band bottom to HSE06's, electrons are bound hardly more deeply than in the perfect crystal, if at all, and may lie on the host. So that charge isn't counted. Whether a charge more negative than −1 is stable isn't known, since that turns on an energy that this method can't give.", "These numbers aren't settled, and are only for information. With the Fermi level at the valence-band top, the formation energy came out at 11.27 eV at a charge of −2. Counted from the valence-band top, the runs put the level (−1/−2) at 6.34 eV.", "O₂ is taken as no richer than at 1000 K and 1 bar, and all else is at 0 K. With the Fermi level less than 2.06 eV above the valence-band top, or less than 1.91 eV below the conduction-band bottom, its energy is below zero, so it would form until it had pushed the Fermi level back.", "Only the nearest neighbours are listed, so longer bonds may be left out. HSE06 often makes so wide a gap too narrow, by a few tenths of an eV or, in the widest, by over 2 eV, so levels may lie further from one edge or both than is given, and one just inside the true gap may be missed. The edges' error also passes into the formation energies of charged states, and of those with a shallow or localised carrier.", "A further or more stable competing phase may rule out the chemical potentials that this study found for its formation energies, so those potentials aren't given. The formation energies themselves would hardly change."]}, "run_times": {"this_property": ["Our DFT code, r²SCAN single point (32 atoms, 24 k-points): 22 s on 4 vCPUs (AMD EPYC).", "Our DFT code, HSE06 single point with band energies (32 atoms, 12 k-points, bands at 3 k-points): 1.8 min on 16 vCPUs (AMD EPYC).", "Our DFT code, r²SCAN single point with band energies (32 atoms, 48 k-points, bands at 4 k-points): 25 s on 16 vCPUs (AMD EPYC).", "Our DFT code, r²SCAN DFPT Γ-point phonons, permittivity and Born charges with their ground state (32 atoms, 24 k-points, further k-points of its own for the field's response): 81 s on 16 vCPUs (AMD EPYC).", "pydefect, finite-size charge corrections, 25 runs: 2 to 4 s each on 4 vCPUs, summing to 71 s.", "Our DFT code, r²SCAN single point, 6 runs (96 atoms, 1 k-point): from 32 s to 4.0 min (spin-polarised, charged cell) on 4 vCPUs (Intel Xeon), summing to 11 min.", "Its runs, timed or not, include those on the perfect crystal, and any on an element, but not those behind its hull of competing phases."]}}